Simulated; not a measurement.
{"formula": "NbO(AsO4)", "space_group": "P4/n", "property": "point defect", "of": {"defect": "O vacancy", "site": ["O", "2c", 0.25, 0.25, 0.7257]}, "method": {"name": "r²SCAN supercell at one k-point, searched from several starting structures in PBEsol, corrected for its size, and set against HSE06's band edges", "program": "VASP 6.6.1, with our DFT code for the band edges and the permittivity, and pydefect 0.10.1 for the correction", "known_error": "Seven anion vacancies' levels were 0.6 eV from measured ones on average; formation energies were 0.5 eV off for Schottky and Frenkel pairs, nearly all in halides, and a like calculation of neutral oxygen vacancies was 0.8 eV off."}, "notes": ["Charges from +2 to 0 were calculated, in a supercell of 84 atoms whose images lie 10.1 Å apart. There, at one mean-value k-point, away from Γ, VASP relaxed five defect structures with PBEsol, and then, with r²SCAN, the best at each charge that the defect held. A relaxation stops, often at its first step in the second functional, once it is predicted to gain under 4 meV more in the first or 8 meV in the second, and that gain is counted. One that runs out of steps may have up to 50 meV left. The size correction (after Kumagai and Oba) uses a static permittivity of 7.8 to 16.2 by axis. Of two sites it is on the one that is lowest at a charge of +2, by 0.23 eV in PBEsol. Its other charges were started only there, and on another site its levels may differ.", "In such a compound of Nb, HSE06's gap may be too wide as well as too narrow, and the levels' depths err with it. The edges' error also passes into the formation energies of charged states, and of those with a shallow or localised carrier.", "The remaining notes are on the crystal's structure and ground state.", "In a wide-gap oxide of Ti, V, Nb, Ta, Mo or W, the gap in r²SCAN is typically 0 to 15% below the measured edge of absorption, by our tests."], "caution": "Some of these results are doubtful; see the notes after them.", "structure": {"origin_choice": 2, "cell": {"a": 6.569, "c": 4.083}, "sites": [["Nb", "2c", 0.25, 0.25, 0.2932], ["As", "2a", 0.25, 0.75, 0], ["O", "2c", 0.25, 0.25, 0.7257], ["O", "8g", 0.0464, 0.6974, 0.7675]], "relaxed_in": "r²SCAN", "starting_structure": "a calculated one, made by putting other elements into a structure from the Materials Project or the Crystallography Open Database and relaxing it with the learned potential PET-OMat"}, "values": {"host_band_gap_eV": 4.83, "stable_charges": [2, 1, 0], "further_charges_may_be_stable": true, "transition_levels": [{"charges": "+2/+1", "above_valence_band_eV": 3.9, "below_conduction_band_eV": 0.94, "kind": "electron localised at the defect"}, {"charges": "+1/0", "above_valence_band_eV": null, "below_conduction_band_eV": null}], "formation_energy_with_fermi_level_at_valence_band_top_eV": {"+2": -4.36, "+1": -0.46, "0": null}, "formation_energy_with_fermi_level_in_mid_gap_eV": 0.48, "growth_for_these_energies": {"favours_the_defect": "most", "chemical_potentials_from_elements_at_0_K_eV": {"O": -1.45}, "in_equilibrium_with": ["solid Nb₉O₂₁(AsO₄) from the Materials Project", "solid As₂O₃ from the Materials Project"]}, "opposite_growth": {"chemical_potentials_from_elements_at_0_K_eV": {"O": -1.1}, "in_equilibrium_with": ["O₂ gas at 1000 K and 1 bar"], "adds_to_formation_energy_eV": 0.35}, "unpaired_electrons": {"+2": 0, "+1": 1}, "capture_of_a_carrier": {"charge_before": 1, "captures": "hole", "zero_phonon_line_eV": 3.9, "relaxation_energy_eV": 0.69, "mean_phonon_energy_meV": 96, "huang_rhys_factor": 7.2, "classical_barrier_to_nonradiative_capture_eV": 3.74, "emission_peak_if_radiative_eV": 3.21, "emission_width_at_300_K_eV": 0.62}}, "ground_state": {"method": "r²SCAN", "program": "our DFT code", "energy_above_hull_meV_per_atom": 0, "magnetic_order": "none"}, "notes_on_the_results": {"notes": ["Aligned by the mean electrostatic potential, HSE06's valence-band top lies 0.76 eV below r²SCAN's, and its conduction-band bottom 0.46 eV above r²SCAN's, whose gap is 3.61 eV with the supercell's settings. Unless it is said below, a deep level stays put while those edges move, so its depth changes by that edge's shift.", "At the level (+2/+1) the electron is localised on a single Nb (one with 6 O neighbours). Its energy is taken from the orbital that it fills, in the distorted cell with that orbital empty, since r²SCAN would spread it out, and moves with the conduction-band bottom from r²SCAN to HSE06. The level (+1/0) isn't given: a further electron may well be held like the one before it, but this method can't show how deeply. It isn't known whether the defect can turn negative.", "At a charge of +2, its nearest Nb (at first 1.77 Å away) moves about 0.7 Å outwards. At a charge of +1 the defect has the localised electron. 57% of its orbital is on one Nb, with 26% in all on two more Nb nearby. The first Nb's 6 bonds to O, of 1.88 to 2.10 Å, change by between −0.02 and +0.07 Å.", "At a charge of +1 the defect can capture a hole from the valence-band top, which frees 3.90 eV. The atoms then move, by 1.3 amu^½ Å in mass-weighted distance, and give 0.69 eV to phonons, so the emission peaks at 3.21 eV. Of that relaxation, 0.39 eV is the correction for the cell's size, mostly for the ions' polarisation beyond it. The motion and its forces are only those within the cell. By the forces that set off that motion, the phonons' mean energy is 96 meV, and so the Huang–Rhys factor is 7.2. That makes the band 0.61 eV wide at half its height in the cold, and 0.62 eV at 300 K. The two states' parabolas cross 3.7 eV up, which is the classical barrier to capture without light. Any error in HSE06's gap passes into these energies. Stiff modes rule the phonons' mean energy, so the Huang–Rhys factor is a lower bound. The hole is taken from its band's edge, though by this method it first traps itself in this crystal, by 0.60 eV, which would lower the zero-phonon line by as much. In our tests in GaN, this method's emission peaks were 0.15 to 0.9 eV too low.", "By this method an electron also traps itself in the perfect crystal, by 0.21 eV, so no more than the rest of its depth binds it to the defect.", "These numbers aren't settled, and are only for information. With the Fermi level at the valence-band top, the formation energy came out at 4.32 eV or less at a charge of 0. A bound isn't a run's energy, but that of the next charge with a weakly bound carrier added.", "O₂ is taken as no richer than at 1000 K and 1 bar, and all else is at 0 K. With the Fermi level less than 2.18 eV above the valence-band top its energy is below zero, so it would form until it had pushed the Fermi level back."]}, "run_times": {"this_property": ["Our DFT code, r²SCAN single point (14 atoms, 48 k-points): 6 s on 4 vCPUs (AMD EPYC).", "Our DFT code, HSE06 single point with band energies (14 atoms, 45 k-points, bands at 2 k-points): 24 s on 16 vCPUs (Intel Xeon).", "Our DFT code, r²SCAN single point with band energies (14 atoms, 128 k-points, bands at 4 k-points): 11 s on 4 vCPUs (Intel Xeon).", "Our DFT code, r²SCAN DFPT Γ-point phonons, permittivity and Born charges with their ground state (14 atoms, 48 k-points, further k-points of its own for the field's response): 87 s on 4 vCPUs (AMD EPYC).", "pydefect, finite-size charge corrections, 11 runs: 2 to 6 s each on 4 vCPUs (AMD EPYC), summing to 39 s.", "Its runs, timed or not, include those on the perfect crystal, and any on an element, but not those behind its hull of competing phases."]}}